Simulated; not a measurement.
{"formula": "MgZn2Ga3", "space_group": "Cmmm", "property": "electric field gradients and quadrupole couplings", "method": {"name": "r²SCAN", "program": "dft", "known_error": "In our tests on 74 crystals, 83 quadrupole couplings of various elements lay typically 10% from the measured ones, and within 25% four times in five, though small ones can be far off."}, "notes": ["The gradients are for atoms at rest. Vzz is the tensor's principal value of largest size. A coupling is the size of eQVzz/h, for the isotope's tabulated quadrupole moment Q (Stone, IAEA, INDC(NDS)-0833, 2021). A site's number counts its element's sites in the structure's order."], "caution": "Some of these results are doubtful; see the notes after them.", "structure": {"cell": {"a": 4.062, "b": 12.195, "c": 4.012}, "sites": [["Mg", "2a", 0, 0, 0], ["Zn", "4i", 0, 0.328, 0], ["Ga", "2c", 0.5, 0, 0.5], ["Ga", "4j", 0, 0.1705, 0.5]], "relaxed_in": "r²SCAN", "starting_structure": "a calculated one from the Alexandria database"}, "values": {"sites": {"Mg": {"Vzz_1e21_V_per_m2": -0.01}, "Zn": {"Vzz_1e21_V_per_m2": null}, "Ga1": {"Vzz_1e21_V_per_m2": 3.44, "asymmetry": 0.28, "Vzz_axis": "along b", "isotope": "69Ga", "quadrupole_coupling_size_MHz": 14.2, "highest_NQR_line_MHz": 7.2}, "Ga2": {"Vzz_1e21_V_per_m2": 1.59, "asymmetry": 0.49, "Vzz_axis": "along a", "isotope": "69Ga", "quadrupole_coupling_size_MHz": 6.59, "highest_NQR_line_MHz": 3.43}}}, "ground_state": {"method": "r²SCAN", "program": "dft", "energy_above_hull_meV_per_atom": 90, "magnetic_order": "none"}, "notes_on_the_results": {"notes": ["In 10²¹ V/m², Vzz comes out as +0.09 (asymmetry 0.58) at Zn. That isn't given as a value, since it changes much with the k-points.", "By Löwdin's projections, Ga1's p orbital along the axis of Vzz holds 0.76 electrons, and the two across it 0.94 each on average; Ga2's p orbital along the axis of Vzz holds 0.80 electrons, and the two across it 0.94 each on average. These counts move charge from anions to cations, so they compare only between sites with like neighbours, and to about 0.03 electron. In our tests an imbalance of under 0.2 electron followed the gradient poorly.", "At Mg, a coarser mesh of k-points may change the gradient by up to a quarter, or by 0.04 × 10²¹ V/m² where it is small.", "At Mg the asymmetry comes out as 0.97, and 25Mg's coupling and highest NQR line as 0.039 and 0.01 MHz. Only Vzz is given as a value, and it shows only that the gradient is near zero, since in a metal so small a one may be mostly the k-mesh's noise.", "Where the asymmetry is near 1, Vzz's sign and axis say little."]}, "run_times": {"this_property": ["r²SCAN single point with electric field gradients (6 atoms, 3,900 k-points): 13 s on 16 vCPUs (AMD EPYC).", "r²SCAN single point with electric field gradients (6 atoms, 1,920 k-points): 22 s on 4 vCPUs (AMD EPYC).", "r²SCAN single point (6 atoms, 864 k-points): 18 s on 4 vCPUs (AMD EPYC).", "Together these used 6.1 vCPU-minutes."]}}